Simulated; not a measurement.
{"formula": "CrRuIr6", "space_group": "P4/mmm", "property": "orbital make-up of the electronic states", "method": {"name": "r²SCAN, with Löwdin's projections of the states", "program": "our DFT code", "known_error": "In our tests on 61 crystals, our DFT code and VASP agreed within 0.05 eV on a centre and 1 point on a share nine times in ten, but another choice of orbitals often changes a share by 10 to 60% of itself, and typically moves a centre by 0.1 eV, or by 0.3 for an early metal's d and 0.7 for a metal's p."}, "notes": ["Our DFT code projects the states on free atoms' orbitals, made orthogonal by Löwdin's method, and our own script averages over energy, so counts and shares are approximate.", "A shell's centre is the mean energy of the middle 80% of its filled states, over all its element's atoms, and its marks are the means around their 10% and 90% points. Its count includes its share of the bonds, so a formally empty shell has one too.", "Energies are from the Fermi level, and states are counted down to −12 eV, or −17 for Cr 3d. A shell may have gaps between its marks, so its centre is a mean and needn't be a level. Weight in a distant band can pull a mark far out, and the centre too.", "Densities of states are of both spins, and are converged to about 5%, except beside narrow peaks and in dips. Those at the Fermi level are averaged over about 0.1 eV, so beside a steep edge they take in its tail.", "The rest of the states lies in shells that aren't named, such as most elements' outer s, or in no orbital, as between the atoms. Most metals' empty p shells aren't projected on, so their neighbours' counts and shares take in part of that weight.", "These states are calculated without spin–orbit coupling, which would split Ir 5d.", "The remaining notes are on the crystal's structure and ground state.", "r²SCAN puts the magnetic metals Cr, Fe and Co too low in energy beside many of their compounds, so one that has been made can seem unstable, most of all where that element is among its competing phases.", "r²SCAN can give a metal moments that are too large, or that the real one lacks, and can choose the wrong order."], "structure": {"cell": {"a": 5.398, "c": 3.827}, "sites": [["Cr", "1a", 0, 0, 0], ["Ru", "1c", 0.5, 0.5, 0], ["Ir", "2f", 0, 0.5, 0], ["Ir", "4k", 0.2499, 0.2499, 0.5]], "relaxed_in": "r²SCAN", "starting_structure": "a calculated one from the Alexandria database"}, "values": {"filled_shells": {"Cr 3d": {"electrons_per_atom": 5.0, "centre_eV": -2.46, "lower_mark_eV": -5.7, "upper_mark_eV": -0.5}, "Ru 4d": {"electrons_per_atom": 7.2, "centre_eV": -3.45, "lower_mark_eV": -6.6, "upper_mark_eV": -0.7}, "Ir 5d": {"electrons_per_atom": 7.8, "centre_eV": -3.85, "lower_mark_eV": -6.6, "upper_mark_eV": -1.0}}, "states_at_the_fermi_level_per_eV_per_atom": 0.72, "mean_states_per_eV_per_atom_in_ranges_from_the_fermi_level": {"−1.5 to 0 eV": 0.94, "−0.3 to 0 eV": 0.78, "0 to 0.3 eV": 0.78, "0 to 1.5 eV": 1.0}, "shares_at_the_fermi_level_percent": {"Ir 5d": 62, "Ru 4d": 19, "Cr 3d": 13, "the rest": 6}, "states_at_the_fermi_level_per_eV_per_atom_of_its_element": {"Cr 3d": 0.73, "Ru 4d": 1.1, "Ir 5d": 0.59}}, "ground_state": {"method": "r²SCAN", "program": "our DFT code", "energy_above_hull_meV_per_atom": 19, "magnetic_order": "antiferromagnetic"}, "notes_on_the_results": {"notes": ["Within 1.5 eV of the Fermi level the density of states, per eV and atom and averaged over about 0.1 eV, is highest (1.31) at +1.00 eV. Within 1.5 eV of the Fermi level it is lowest (0.72) at the Fermi level."]}, "run_times": {"this_property": ["Our DFT code, r²SCAN single point with density of states (16 atoms, 245 k-points, 1,296-point k-mesh for the density of states, spin-polarised): 43 s on 16 vCPUs (AMD EPYC)."]}}